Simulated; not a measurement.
{"film": "amorphous In–Zn oxide (In:Zn = 5:1)", "defect": "one H in an oxygen vacancy", "method": "Plane-wave PAW DFT in VASP 6.6.1, with the potentials In_d, Ga_d_GW, Zn, O and H, at 450 eV, in a periodic amorphous cell of about 72 metal atoms, made self-consistent at the one k-point (¼, ¼, ¼). Each run begins with a rough one in PBEsol, which in a charged cell gives a BRMIX warning, as it starts from neutral atoms. Every run is a single point at a structure that r²SCAN relaxed in our DFT code, in a cell that a learned potential had quenched. A defect's structure is a minimum from a search about one site. It needn't be the lowest there, nor its charge the stable one. The cell has one defect for about 100 O, and a uniform background cancels any charge. Its O are matched to the perfect film's by the least movement, which also names any vacant site, and a distance from the defect is from the nearest of that site and its H. r²SCAN and LAK are meta-GGAs, and HSE06 is a screened hybrid. A shift is a core electron's binding energy, as XPS sees it, less its element's mean in the perfect cell. An initial-state shift has no hole, and is that of the depth of r²SCAN's 1s level, for the metals too. A shift with the hole comes from the cost in total energy of taking an electron from one atom's O 1s, In 3d, Ga 2p or Zn 2p shell and out of the cell, while the valence electrons relax, without spin, and the atoms and the other core electrons are held. That cost less the 1s level's depth is set against its mean over eight O, or two atoms of that metal, drawn at random from the perfect cell, and the difference is added to the initial-state shift. A defect's cell is aligned with the perfect one on the levels of the half of the atoms that lie furthest from the defect. The atoms described are any hydroxyl's O, the nearest metal to any H on metal and, where electrons are trapped, the nearby metal or pair of metals whose spheres gain most s electrons in r²SCAN. Beside an H, those must also match the metals that hold the electrons in our DFT code. If that leaves no O or no metal, the most changed one is added, which is that within 4 Å whose 1s level the defect moves most, up or down. In, Ga and Zn count as bonded to O within 2.65, 2.35 and 2.5 Å, and to H within 2.45, 2.2 and 2.25, and H to O within 1.3. Sites with no such form, which can be most of them, give no value. Two sites that lead to one form count once, and a quantity is over those that have it in all its methods.", "film's_making": "The film is modelled by 7 cubic, periodic and stoichiometric cells of 174 atoms, with no surface and no hydrogen of their own. A learned potential cooled each from a melt, at 30 K/ps from 1,900 to 700 K, at no pressure. Most compositions were cooled more slowly, but those like this one then tend to crystallise. 1 more of this film's cells was dropped for beginning to crystallise. r²SCAN relaxed the cells to zero pressure, though a cube keeps a shear stress of about 1 GPa, and aged them: it put a vacancy (neutral, and +2) or a proton at each O, or a hydride beside each metal atom, relaxed, undid that and relaxed again, and kept any form that was over 0.04 eV lower with no O–O or metal–metal bond. A wider search can still find lower ones. A sputtered or ALD film isn't made so, and its structure may differ.", "known_errors": "An initial-state shift can have the wrong sign beside a defect: in our first 450 or so defects, r²SCAN's hole added 0.4 to 1.0 eV at a hydroxyl, and took 0.3 to 1.0 eV from a metal with trapped electrons, 0.2 ± 0.1 from a hydride's metal and 0.1 ± 0.2 from an O beside a vacancy. Beside a charged defect that was alone, with no free carriers, the shifts would be roughly 0.2 eV higher for each positive charge and lower for each negative one, which can be 100% of them, and that isn't added. The few drawn atoms leave the zero of the shifts with a hole unsure by about 0.04 eV, or 8% of a shift of 0.5 eV. In five defects' cells, a cutoff of 600 eV or four k-points moved r²SCAN's shifts by at most 0.01 eV, or 2% of their mean size. Between gases, such shifts were within about 5% of those of PySCF with all electrons, though each metal had only two or three gases. No larger cell was tried, and no second code has repeated a film.", "lab_check": "Against hydroxyls' measured O 1s shifts in eight crystalline hydroxides and oxyhydroxides, r²SCAN's were 14% (0.16 eV) off on average, mostly too small, which passes our bar of 25%. LAK's and HSE06's were 12% off. In amorphous InGaZnO₄, ZnGa₂O₄ and ZnAl₂O₄, seven separations of O 1s from a metal's line, less the same in that metal's own oxide, were 92% (0.23 eV) off in r²SCAN, which misses that bar, though the sources themselves scatter by 0.1 to 0.3 eV. The shifts of metal–metal bonds in GaSe and InSe had the right sign and were 33% too small, but are too few for a test. No shift at a vacancy or a hydride was checked.", "summary_of": "XPS shifts", "density_g/cm³": 6.63, "cells": 7, "the In 3d shift of a metal with a share of the trapped electrons at charge −1 (with two electrons trapped on metals), with the hole, in eV": {"values": 21, "how_many_of_those_are_of_a_form_that": {"is shallow in r²SCAN, and may ionise in a larger cell": 15, "lies over another that a wider search found at its site": 4, "is of a sort that in HSE06 is almost never as stable as charge +1, except in Ga-rich films with no In": 21, "relaxes to another structure in HSE06": 6}, "mean": {"r²SCAN": -0.3, "LAK": -0.33, "HSE06": -0.34}, "standard_deviation": {"r²SCAN": 0.22, "LAK": 0.23, "HSE06": 0.24}, "least": {"r²SCAN": -0.69, "LAK": -0.77, "HSE06": -0.77}, "most": {"r²SCAN": 0.15, "LAK": 0.15, "HSE06": 0.15}, "mean_by_the_atom's_neighbours,_or_for_a_hydroxyl's_H_by_its_O's": {"3 O (5 values)": {"r²SCAN": -0.22, "LAK": -0.23, "HSE06": -0.24}, "4 O (12 values)": {"r²SCAN": -0.33, "LAK": -0.36, "HSE06": -0.38}}}, "the In 3d shift of the nearest metal to an H on metal at charge +1, with the hole, in eV": {"values": 14, "how_many_of_those_are_of_a_form_that": {"leaves a lasting rearrangement of the film": 1, "lies over another that a wider search found at its site": 1}, "mean": {"r²SCAN": 0.25, "LAK": 0.24, "HSE06": 0.26}, "standard_deviation": {"r²SCAN": 0.23, "LAK": 0.23, "HSE06": 0.24}, "least": {"r²SCAN": -0.24, "LAK": -0.28, "HSE06": -0.25}, "most": {"r²SCAN": 0.45, "LAK": 0.45, "HSE06": 0.48}, "mean_by_the_atom's_neighbours,_or_for_a_hydroxyl's_H_by_its_O's": {"4 O and 1 H (7 values)": {"r²SCAN": 0.35, "LAK": 0.34, "HSE06": 0.37}, "5 O and 1 H (6 values)": {"r²SCAN": 0.1, "LAK": 0.09, "HSE06": 0.1}}}, "the In 3d shift of the nearest metal to an H on metal at charge −1 (with two electrons trapped on metals), with the hole, in eV": {"values": 11, "how_many_of_those_are_of_a_form_that": {"is shallow in r²SCAN, and may ionise in a larger cell": 8, "lies over another that a wider search found at its site": 2, "is of a sort that in HSE06 is almost never as stable as charge +1, except in Ga-rich films with no In": 11, "relaxes to another structure in HSE06": 3}, "mean": {"r²SCAN": -0.05, "LAK": -0.06, "HSE06": -0.07}, "standard_deviation": {"r²SCAN": 0.29, "LAK": 0.31, "HSE06": 0.32}, "least": {"r²SCAN": -0.62, "LAK": -0.69, "HSE06": -0.66}, "most": {"r²SCAN": 0.41, "LAK": 0.42, "HSE06": 0.43}, "mean_by_the_atom's_neighbours,_or_for_a_hydroxyl's_H_by_its_O's": {"4 O and 1 H (7 values)": {"r²SCAN": 0.05, "LAK": 0.04, "HSE06": 0.04}, "5 O and 1 H (3 values)": {"r²SCAN": -0.27, "LAK": -0.31, "HSE06": -0.31}}}, "the O 1s shift of the most changed O within 4 Å at charge +1, with the hole, in eV": {"values": 21, "how_many_of_those_are_of_a_form_that": {"leaves a lasting rearrangement of the film": 3, "lies over another that a wider search found at its site": 1}, "mean": {"r²SCAN": 0.18, "LAK": 0.19, "HSE06": 0.19}, "standard_deviation": {"r²SCAN": 0.3, "LAK": 0.3, "HSE06": 0.31}, "least": {"r²SCAN": -0.3, "LAK": -0.3, "HSE06": -0.3}, "most": {"r²SCAN": 0.71, "LAK": 0.71, "HSE06": 0.73}, "mean_by_the_atom's_neighbours,_or_for_a_hydroxyl's_H_by_its_O's": {"In3Zn (8 values)": {"r²SCAN": 0.35, "LAK": 0.35, "HSE06": 0.36}, "In4 (9 values)": {"r²SCAN": 0.06, "LAK": 0.06, "HSE06": 0.06}}}, "the O 1s shift of the most changed O within 4 Å at charge −1 (with two electrons trapped on metals), with the hole, in eV": {"values": 13, "how_many_of_those_are_of_a_form_that": {"is shallow in r²SCAN, and may ionise in a larger cell": 10, "lies over another that a wider search found at its site": 3, "is of a sort that in HSE06 is almost never as stable as charge +1, except in Ga-rich films with no In": 13, "relaxes to another structure in HSE06": 4}, "mean": {"r²SCAN": -0.34, "LAK": -0.35, "HSE06": -0.36}, "standard_deviation": {"r²SCAN": 0.3, "LAK": 0.32, "HSE06": 0.33}, "least": {"r²SCAN": -0.93, "LAK": -0.95, "HSE06": -1.0}, "most": {"r²SCAN": 0.11, "LAK": 0.12, "HSE06": 0.12}, "mean_by_the_atom's_neighbours,_or_for_a_hydroxyl's_H_by_its_O's": {"In3 (4 values)": {"r²SCAN": -0.48, "LAK": -0.49, "HSE06": -0.5}, "In4 (7 values)": {"r²SCAN": -0.18, "LAK": -0.19, "HSE06": -0.19}}}, "the Zn 2p shift of the nearest metal to an H on metal at charge +1, with the hole, in eV": {"values": 7, "how_many_of_those_are_of_a_form_that": {"leaves a lasting rearrangement of the film": 2}, "mean": {"r²SCAN": 0.44, "LAK": 0.44, "HSE06": 0.43}, "standard_deviation": {"r²SCAN": 0.08, "LAK": 0.09, "HSE06": 0.08}, "least": {"r²SCAN": 0.3, "LAK": 0.31, "HSE06": 0.29}, "most": {"r²SCAN": 0.53, "LAK": 0.55, "HSE06": 0.51}}, "the change from the perfect film in the mean initial-state shift of the O within 4 Å of the defect at charge +1, in eV": {"values": 21, "how_many_of_those_are_of_a_form_that": {"leaves a lasting rearrangement of the film": 3, "lies over another that a wider search found at its site": 1}, "mean": {"r²SCAN": 0.1}, "standard_deviation": {"r²SCAN": 0.08}, "least": {"r²SCAN": -0.12}, "most": {"r²SCAN": 0.2}}, "the change from the perfect film in the mean initial-state shift of the O within 4 Å of the defect at charge −1 (with two electrons trapped on metals), in eV": {"values": 13, "how_many_of_those_are_of_a_form_that": {"is shallow in r²SCAN, and may ionise in a larger cell": 10, "lies over another that a wider search found at its site": 3, "is of a sort that in HSE06 is almost never as stable as charge +1, except in Ga-rich films with no In": 13, "relaxes to another structure in HSE06": 4}, "mean": {"r²SCAN": -0.06}, "standard_deviation": {"r²SCAN": 0.06}, "least": {"r²SCAN": -0.14}, "most": {"r²SCAN": 0.07}}, "the change from the perfect film in the number of the cell's O with an initial-state shift of over +0.8 eV at charge +1": {"values": 21, "how_many_of_those_are_of_a_form_that": {"leaves a lasting rearrangement of the film": 3, "lies over another that a wider search found at its site": 1}, "mean": {"r²SCAN": 0.1}, "standard_deviation": {"r²SCAN": 0.44}, "least": {"r²SCAN": -1.0}, "most": {"r²SCAN": 1.0}}, "the change from the perfect film in the number of the cell's O with an initial-state shift of over +0.8 eV at charge −1 (with two electrons trapped on metals)": {"values": 13, "how_many_of_those_are_of_a_form_that": {"is shallow in r²SCAN, and may ionise in a larger cell": 10, "lies over another that a wider search found at its site": 3, "is of a sort that in HSE06 is almost never as stable as charge +1, except in Ga-rich films with no In": 13, "relaxes to another structure in HSE06": 4}, "mean": {"r²SCAN": 0.08}, "standard_deviation": {"r²SCAN": 0.28}, "least": {"r²SCAN": 0.0}, "most": {"r²SCAN": 1.0}}}